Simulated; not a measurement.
{"formula": "PbIBr", "space_group": "Pnma", "property": "point defect", "of": {"defect": "Br on I's site"}, "method": {"name": "r²SCAN+rVV10 supercell at one k-point, searched from several starting structures in PBEsol, corrected for its size, and set against HSE06's band edges", "program": "VASP 6.6.1, with our DFT code for the band edges and the permittivity, and pydefect 0.10.1 for the correction", "known_error": "This sort of defect wasn't checked systematically, but donors' levels deeper than 0.1 eV were 0.4 eV from measured ones on average, and anion vacancies' 0.6 eV; formation energies were 0.5 eV off for Schottky and Frenkel pairs, nearly all in halides, and a like calculation of neutral oxygen vacancies was 0.8 eV off."}, "notes": ["Charges from +2 to −2 were calculated, in a supercell of 48 atoms whose images lie 12.4 Å apart. There, at one mean-value k-point, away from Γ, VASP relaxed 15 defect structures with PBEsol, and then, with r²SCAN+rVV10, the best at each charge that the defect held. A relaxation stops, often at its first step in the second functional, once it is predicted to gain under 4 meV more in the first or 8 meV in the second, and that gain is counted. One that runs out of steps may have up to 50 meV left. The size correction (after Kumagai and Oba) uses a static permittivity of 22 to 60 by axis.", "Br₂ and I₂ are taken as no richer than at 1000 K and 1 bar, and all else is at 0 K.", "An electron that might trap itself beside it wasn't sought. Only the nearest neighbours are listed, so longer bonds may be left out. In such a compound of Pb, HSE06's gap may be too wide as well as too narrow, and the levels' depths err with it. The edges' error also passes into the formation energies of charged states, and of those with a shallow or localised carrier.", "The remaining notes are on the crystal's structure and ground state.", "Without spin–orbit coupling, the gap in r²SCAN+rVV10 of a halide of Tl or Pb is typically about 10% too narrow.", "With spin–orbit coupling a gap in r²SCAN+rVV10 is usually too narrow, so it needn't be nearer the real one than the gap without."], "caution": "Some of these results are doubtful; see the notes after them.", "structure": {"cell": {"a": 8.664, "b": 4.443, "c": 10.485}, "sites": [["Pb", "4c", 0.1639, 0.25, 0.1546], ["I", "4c", 0.0004, 0.25, 0.6708], ["Br", "4c", 0.3428, 0.25, 0.4464]], "relaxed_in": "r²SCAN+rVV10", "starting_structure": "a calculated one from the Materials Project"}, "values": {"host_band_gap_eV": 3.26, "stable_charges": [0], "transition_levels": [], "formation_energy_with_fermi_level_at_valence_band_top_eV": {"0": 0.08}, "formation_energy_with_fermi_level_in_mid_gap_eV": 0.08, "growth_for_these_energies": {"favours_the_defect": "most", "chemical_potentials_from_elements_at_0_K_eV": {"Br": -1.54, "I": -1.06}, "in_equilibrium_with": ["solid PbBr₂ from the Materials Project"]}, "opposite_growth": {"chemical_potentials_from_elements_at_0_K_eV": {"Br": -1.55, "I": -1.06}, "in_equilibrium_with": ["solid PbI₂ from the Materials Project"], "adds_to_formation_energy_eV": 0.01}}, "ground_state": {"method": "r²SCAN+rVV10", "program": "our DFT code", "energy_above_hull_meV_per_atom": 0, "magnetic_order": "none"}, "notes_on_the_results": {"notes": ["Aligned by the mean electrostatic potential, HSE06's valence-band top lies 0.30 eV below r²SCAN+rVV10's, and its conduction-band bottom 0.11 eV above r²SCAN+rVV10's, whose gap is 2.84 eV with the supercell's settings. These values leave out spin–orbit coupling, which narrows the ground state's gap by 0.75 eV. Unless it is said below, a deep level stays put while those edges move, so its depth changes by that edge's shift.", "At a charge of 0, it has 4 Pb at 3.00 to 3.74 Å and 5 Br at 3.77 to 3.91 Å, where I had 4 Pb at 3.21 to 3.66 Å and 5 Br at 3.79 to 3.91 Å. At a charge of +1 the defect has the localised hole. 56% of its orbital is on one I, with 32% on one Br nearby. The I's 2 bonds to Pb, of 3.21 Å, lengthen by between 0.17 and 0.25 Å. The I moves 0.33 Å relative to those neighbours. Of the atoms that hold it, one Br and one I close from 3.88 to 3.21 Å.", "The following capture's numbers are only for information, and aren't settled, since the energy of one of its two charges isn't. At a charge of +1 the defect can capture an electron from the conduction-band bottom, which frees 2.97 eV. The atoms then move, by 9.7 amu^½ Å in mass-weighted distance, and give 1.01 eV to phonons, so the emission peaks at 1.96 eV. Of that relaxation, 0.22 eV is the correction for the cell's size, mostly for the ions' polarisation beyond it. The motion and its forces are only those within the cell. By the forces that set off that motion, the phonons' mean energy is 13 meV, and so the Huang–Rhys factor is 80. That makes the band 0.27 eV wide at half its height in the cold, and 0.54 eV at 300 K. The two states' parabolas cross 0.95 eV up, which is the classical barrier to capture without light. Any error in HSE06's gap passes into these energies.", "A hole traps itself beside it by 0.28 eV, and in the perfect crystal by 0.27 eV, so the defect hardly binds it, and the energy and levels at a charge of +1 aren't counted.", "These numbers aren't settled, and are only for information. With the Fermi level at the valence-band top, the formation energy came out at −0.21 eV at a charge of +1. A localised carrier's energy is from an orbital of the distorted cell without it, and moves with its band edge from r²SCAN to HSE06. Counted from the valence-band top, the runs put the level (+1/0) at 0.28 eV."]}, "run_times": {"this_property": ["Our DFT code, r²SCAN single point, 2 runs (12 atoms): 7 s (45 k-points) and 16 s (108 k-points) on 4 vCPUs (AMD EPYC).", "Our DFT code, r²SCAN single point with band energies, 3 runs (12 atoms): from 15 s (45 k-points, bands at 64 k-points) to 43 s (72 k-points, bands at 4 k-points) on 4 vCPUs, summing to 81 s.", "Our DFT code, r²SCAN single point with band energies (12 atoms, 45 k-points, bands at 27 k-points): 3 s on one H100 GPU.", "Our DFT code, HSE06 single point with band energies (12 atoms, 45 k-points, bands at 7 k-points): 3.0 min on 16 vCPUs (Intel Xeon).", "Our DFT code, r²SCAN DFPT Γ-point phonons, permittivity and Born charges with their ground state (12 atoms, 45 k-points, 84-point k-mesh for the density and further k-points of its own for the field's response): 6 s on one H100 GPU.", "Our DFT code, r²SCAN DFPT Γ-point phonons with their ground state (12 atoms, 96 k-points): 46 s on 16 vCPUs (AMD EPYC).", "pydefect, finite-size charge corrections, 18 runs: 2 to 3 s each on 4 vCPUs, summing to 41 s.", "Its runs, timed or not, include those on the perfect crystal, and any on an element, but not those behind its hull of competing phases."]}}